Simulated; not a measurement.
{"formula": "KEuI3", "space_group": "Cmcm", "property": "band gap", "method": {"name": "HSE06, without phonons or spin–orbit coupling, but for the values that name the coupling", "program": "our DFT code", "known_error": "In our tests on three rock-salt chalcogenides of divalent europium, HSE06's gap was 1 to 1.5 eV narrower than the measured one, and we have no test on its other compounds."}, "notes": ["With divalent europium this gap depends on the code: VASP's is usually about 0.3 eV narrower than our DFT code's.", "That is with the moments along c, and is only an estimate, since a magnet's band edges may be other states in the two methods.", "Coordinates of k are in the reciprocal axes of the conventional cell.", "The remaining notes are on the crystal's structure and ground state.", "r²SCAN can make the volume of a compound of divalent Eu 5% too small.", "r²SCAN puts europium's filled 4f states too high, so the real gap may be much wider than r²SCAN's.", "r²SCAN+rVV10 can choose the wrong magnetic order, or give one to a crystal that really has none."], "caution": "The crystal's structure or ground state is in some doubt; see the notes after the results.", "structure": {"cell": {"a": 4.646, "b": 15.145, "c": 11.854}, "sites": [["K", "4c", 0, 0.2492, 0.25], ["Eu", "4a", 0, 0, 0], ["I", "4c", 0, 0.9201, 0.25], ["I", "8f", 0, 0.359, 0.5622]], "relaxed_in": "r²SCAN+rVV10", "starting_structure": "a calculated one, made by putting other elements into a structure from the Materials Project or the Crystallography Open Database and relaxing it with the learned potential PET-OMat"}, "values": {"band_gap_eV": 3.12, "gap_type": "direct", "valence_top_at": "zone-boundary point k = (0, 1, 0)", "conduction_bottom_at": "zone-boundary point k = (0, 1, 0)", "least_direct_gap_eV": 3.12, "band_gap_with_spin_orbit_eV": 2.83}, "ground_state": {"method": "r²SCAN+rVV10", "program": "our DFT code", "energy_above_hull_meV_per_atom": 5, "band_gap_eV": 1.04, "band_gap_with_spin_orbit_eV": 0.75, "magnetic_order": "ferromagnetic", "kind_of_order_is_decided_in_this_method": false}, "notes_on_the_results": {"notes": ["Both edges belong to the majority spin.", "The valence bands are as high at Γ, to within 0.01 eV.", "The gap with spin–orbit coupling is HSE06's, less the 0.29 eV that the coupling takes from the gap in r²SCAN+rVV10 on this structure.", "The remaining notes are on the crystal's structure and ground state.", "The magnetic order is undecided, since the lowest states are too close to rank with confidence.", "The gap depends on the order: in r²SCAN+rVV10 and on the same k-points, another state, with opposed spins and no net moment, has a gap that is 0.12 eV wider."]}, "run_times": {"this_property": ["Our DFT code, HSE06 single point with band energies (10 atoms, 24 k-points, bands at 3 k-points, spin-polarised): 63 s on 16 vCPUs (Intel Xeon)."]}}